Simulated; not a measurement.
{"formula": "CaSc2MoO6", "space_group": "P1", "property": "infrared spectrum", "method": {"name": "r²SCAN+U (U = 2.7 eV on Mo), from the harmonic vibrations at Γ and the Born charges, with those charges from Berry phases, and with the electronic permittivity in HSE06", "program": "dft", "known_error": "In our tests of r²SCAN on 200 measured infrared and Raman lines of 41 crystals, half of the frequencies were within 1.6% and nine in ten within 7%, soft ones worst, but no intensity was compared with a measurement; none of those tests was on a magnet."}, "notes": ["In our tests HSE06's electronic permittivity was 5% below the measured one in MnO, and 7 to 25% below PBEsol+U's in four oxides.", "By symmetry, the optical modes are 27A, seen in both Raman and infrared spectra.", "Only a few kinds of bond are examined in naming a mode's motion, so it may also stretch others.", "The lines are at their harmonic, transverse frequencies. Stability away from Γ wasn't calculated. Intensities are areas, averaged over directions and for a mole of the formula as it's written. A relative one has the largest as 100. Only the main shares of the kinetic energy are given.", "The remaining notes are on the crystal's structure and ground state.", "The gap in r²SCAN+U may be too narrow, but a U on Mo or W can also open a gap in a crystal that is really a metal.", "r²SCAN+U can choose the wrong magnetic order, or give one to a crystal that really has none."], "values": {"infrared_active_lines": 27, "strongest_line_cm-1": 439, "its_intensity_km_per_mol": 1866, "total_intensity_km_per_mol": 10739, "highest_polar_longitudinal_frequency_cm-1": 736, "lines": [{"frequency_cm-1": 173, "symmetry": "A", "relative_intensity": 4, "raman_active": true, "kinetic_energy": "Ca 46%, Sc 24%, Mo 21%"}, {"frequency_cm-1": 219, "symmetry": "A", "relative_intensity": 12, "raman_active": true, "kinetic_energy": "O 49%, Sc 28%, Mo 16%"}, {"frequency_cm-1": 228, "symmetry": "A", "relative_intensity": 3, "raman_active": true, "kinetic_energy": "Sc 35%, Mo 30%, O 20%"}, {"frequency_cm-1": 235, "symmetry": "A", "relative_intensity": 4, "raman_active": true, "kinetic_energy": "Ca 43%, Mo 28%"}, {"frequency_cm-1": 245, "symmetry": "A", "relative_intensity": 2, "raman_active": true, "kinetic_energy": "O 43%, Ca 41%"}, {"frequency_cm-1": 254, "symmetry": "A", "relative_intensity": 4, "raman_active": true, "kinetic_energy": "Sc 36%, O 27%, Ca 22%"}, {"frequency_cm-1": 274, "symmetry": "A", "relative_intensity": 14, "raman_active": true, "kinetic_energy": "Sc 64%, O 16%"}, {"frequency_cm-1": 280, "symmetry": "A", "relative_intensity": 0, "raman_active": true, "kinetic_energy": "O 42%, Sc 35%"}, {"frequency_cm-1": 284, "symmetry": "A", "relative_intensity": 67, "raman_active": true, "kinetic_energy": "Sc 57%, O 42%", "motion": "stretches Sc–O"}, {"frequency_cm-1": 302, "symmetry": "A", "relative_intensity": 24, "raman_active": true, "kinetic_energy": "O 44%, Sc 33%, Ca 22%", "motion": "stretches Sc–O"}, {"frequency_cm-1": 316, "symmetry": "A", "relative_intensity": 51, "raman_active": true, "kinetic_energy": "O 68%, Sc 27%", "motion": "stretches Sc–O"}, {"frequency_cm-1": 333, "symmetry": "A", "relative_intensity": 5, "raman_active": true, "kinetic_energy": "O 64%, Sc 23%"}, {"frequency_cm-1": 346, "symmetry": "A", "relative_intensity": 46, "raman_active": true, "kinetic_energy": "O 82%"}, {"frequency_cm-1": 355, "symmetry": "A", "relative_intensity": 36, "raman_active": true, "kinetic_energy": "O 71%"}, {"frequency_cm-1": 367, "symmetry": "A", "relative_intensity": 3, "raman_active": true, "kinetic_energy": "O 43%, Sc 35%, Mo 15%"}, {"frequency_cm-1": 386, "symmetry": "A", "relative_intensity": 28, "raman_active": true, "kinetic_energy": "O 85%", "motion": "stretches Mo–O and Sc–O"}, {"frequency_cm-1": 409, "symmetry": "A", "relative_intensity": 33, "raman_active": true, "kinetic_energy": "O 77%, Sc 17%", "motion": "stretches Sc–O"}, {"frequency_cm-1": 423, "symmetry": "A", "relative_intensity": 4, "raman_active": true, "kinetic_energy": "O 87%", "motion": "stretches Sc–O"}, {"frequency_cm-1": 439, "symmetry": "A", "relative_intensity": 100, "raman_active": true, "kinetic_energy": "O 85%", "motion": "stretches Mo–O and Sc–O"}, {"frequency_cm-1": 452, "symmetry": "A", "relative_intensity": 64, "raman_active": true, "kinetic_energy": "O 85%", "motion": "stretches Sc–O"}, {"frequency_cm-1": 467, "symmetry": "A", "relative_intensity": 42, "raman_active": true, "kinetic_energy": "O 84%", "motion": "stretches Mo–O"}, {"frequency_cm-1": 505, "symmetry": "A", "relative_intensity": 13, "raman_active": true, "kinetic_energy": "O 94%", "motion": "stretches Sc–O"}, {"frequency_cm-1": 515, "symmetry": "A", "relative_intensity": 2, "raman_active": true, "kinetic_energy": "O 96%", "motion": "stretches Mo–O and Sc–O"}, {"frequency_cm-1": 521, "symmetry": "A", "relative_intensity": 10, "raman_active": true, "kinetic_energy": "O 93%", "motion": "stretches Sc–O and Mo–O"}, {"frequency_cm-1": 535, "symmetry": "A", "relative_intensity": 0, "raman_active": true, "kinetic_energy": "O 96%", "motion": "stretches Sc–O"}, {"frequency_cm-1": 634, "symmetry": "A", "relative_intensity": 1, "raman_active": true, "kinetic_energy": "O 99%", "motion": "stretches Sc–O"}, {"frequency_cm-1": 654, "symmetry": "A", "relative_intensity": 0, "raman_active": true, "kinetic_energy": "O 100%", "motion": "stretches Mo–O and Sc–O"}]}, "structure": {"cell": {"a": 5.402, "b": 5.411, "c": 5.706, "alpha": 90.46, "beta": 117.46, "gamma": 119.41}, "sites": [["Ca", "1a", 0, 0, 0], ["Sc", "1a", 0.5546, 0.2761, 0.827], ["Sc", "1a", 0.5669, 0.7886, 0.3512], ["Mo", "1a", 0.9635, 0.4772, 0.444], ["O", "1a", 0.0735, 0.4322, 0.1578], ["O", "1a", 0.0816, 0.2066, 0.6329], ["O", "1a", 0.4554, 0.8895, 0.6401], ["O", "1a", 0.5085, 0.0829, 0.1515], ["O", "1a", 0.7372, 0.6491, 0.1602], ["O", "1a", 0.7655, 0.5666, 0.6336]], "relaxed_in": "r²SCAN+U (U = 2.7 eV on Mo)", "starting_structure": "a calculated one from the Alexandria database"}, "ground_state": {"method": "r²SCAN+U", "program": "dft", "energy_above_hull_meV_per_atom": 74, "magnetic_order": "antiferromagnetic"}, "notes_on_the_results": {"notes": ["The Born charges, as means over directions and each element's atoms, are 2.57 for Ca, 3.96 for Sc, 4.46 for Mo and −2.49 for O. A line's dipole needn't follow from the mean Born charges, since their principal values run from 2.82 to 4.57 for Sc and from −3.92 to −1.37 for O."]}, "run_times": {"this_property": ["r²SCAN+U finite-difference Γ-point phonons with their ground state (20 atoms, 60 k-points, spin-polarised): 25 min on 16 vCPUs (Intel Xeon).", "r²SCAN+U single point with Berry-phase polarisation, 61 runs (20 atoms, 120 k-points, spin-polarised): 26 to 82 s each on 16 vCPUs, summing to 53 min.", "HSE06 single point (20 atoms, 18 k-points, spin-polarised): 5.3 min on 16 vCPUs (Intel Xeon).", "HSE06 DFPT permittivity and Born charges with their ground state (20 atoms, 18 k-points, further k-points of its own for the field's response, spin-polarised): 4.6 min on 32 vCPUs (Intel Xeon).", "Together these used 25 vCPU-hours."]}}